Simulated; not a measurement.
{"formula": "Pb2SbAt", "space_group": "R-3m", "property": "band gap", "method": {"name": "HSE06, without phonons or spin–orbit coupling, but for the values that name the coupling", "program": "dft", "known_error": "In our tests HSE06 closed several narrow gaps, of up to 0.3 eV, and an optical one of 0.75 eV. A zero can also be false where the real crystal has a lower symmetry."}, "notes": ["The calculation keeps the crystal's symmetry, so it could miss a gap that needs orbitals or charges to order, or atoms to pair.", "The remaining notes are on the crystal's structure and ground state.", "Nearly all the compounds of At from which the hull is built are copies of like elements' compounds, so a missing competing phase is likelier than usual.", "Spin–orbit coupling, left out unless a result names it, is strong in At. In our r²SCAN tests it raised four astatides' formation energies by 0.2 eV per At atom, lowered KAtF₄'s by as much, and narrowed the astatides' gaps by up to 0.9 eV."], "caution": "The crystal's structure or ground state is in some doubt; see the notes after the results.", "structure": {"cell": {"a": 4.617, "c": 23.668}, "sites": [["Pb", "6c", 0, 0, 0.2642], ["Sb", "3a", 0, 0, 0], ["At", "3b", 0, 0, 0.5]], "relaxed_in": "r²SCAN+rVV10", "starting_structure": "a guess, made by putting other elements into another crystal's structure, with its cell estimated from like compounds, by learned potentials and a fit to DFT's volumes"}, "values": {"band_gap_eV": 0.0, "band_gap_with_spin_orbit_eV": 0.0}, "ground_state": {"method": "r²SCAN+rVV10", "program": "dft", "energy_above_hull_meV_per_atom": 0, "band_gap_eV": 0.0, "band_gap_with_spin_orbit_eV": 0.0, "magnetic_order": "none"}, "notes_on_the_results": {"notes": ["The bands touch, cross or nearly do, so any gap is under 0.05 eV.", "The band edges aren't followed once the gap has closed, so how far the bands overlap or have crossed is unknown.", "When HSE06 is made self-consistent with spin–orbit coupling, any gap is still under 0.05 eV.", "The remaining notes are on the crystal's structure and ground state.", "The ground state's bands, in r²SCAN+rVV10, touch or overlap only slightly, and that functional can close a real gap.", "Spin–orbit coupling takes the ground state's density of states at the Fermi level from 0.01 to 0.04 per eV per atom."]}, "run_times": {"this_property": ["HSE06 single point with band energies (4 atoms, 108 k-points, bands at 2 k-points): 32 s on 16 vCPUs (Intel Xeon).", "HSE06+SOC single point with band energies (4 atoms, 108 k-points, bands at 1 k-point): 6.2 min on 16 vCPUs (Intel Xeon).", "Together these used 1.8 vCPU-hours."]}}